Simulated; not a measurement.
{"step": "Ti(NH3)Br* → TiBr* + NH3*", "face": "TiN(100)", "about": "Part of a network of reactions for the thermal atomic layer deposition of TiN on itself. The slab was cut from the crystal at rev-vdW-DF2's lattice (a = 4.230 Å), and is 6.4 Å thick, with its lowest 50% of atoms held and N and Ti outermost. In rev-vdW-DF2 it had the lowest surface energy of 6 endings with the film's own formula, of 6 low-index faces that aren't polar, each in its smallest cell. In rev-vdW-DF2's tests of this slab with Cl, CO and an adatom, a finer k-mesh than the energies' moved an energy of adsorption by up to 0.03 eV (1.4%), a wider cell (where the site was the same) by 0.010 eV (0.5%), and more held layers by 0.12 eV (6.2%), where the percentages are of those energies' mean size. Its low work function can bring the program's warning of density in the vacuum, but 7.5 Å more vacuum moved the energies of NH₃, NH₂ and Br by under 0.001 eV (0.1% of their binding). Vibrations are taken on a rigid slab, so by the reduced mass the stretch of a bond to one of its N, other than H's, can be a quarter or more too low.", "method": "Plane-wave PAW DFT in our DFT code. rev-vdW-DF2 made the structures and vibrations, from starts that learned potentials proposed, and r²SCAN+rVV10, optB88-vdW and RPBE are single points on those structures. optB88-vdW is close kin to rev-vdW-DF2, so their agreement shows little, and RPBE has no dispersion, so it binds large fragments too weakly. A star marks what is adsorbed. Each fragment is alone in its cell on a clean face, where a film that grows is crowded and rough. Energies are electronic, with no zero-point energy unless they say so. The slab is Ti48N48, with its lowest 48 atoms held, in a cell of 1.07 nm² by 22.5 Å, with a dipole correction. Its k-mesh is 2×2 shifted for structures and 3×3 for energies, which are extrapolated from a Gaussian smearing of 0.2 eV. Each energy had a search for lower electronic states. rev-vdW-DF2's also tested for a magnet, and the other methods have spin only where it found one. Wavenumbers are with the slab held still, so by the reduced mass the stretch of a bond to one of its atoms is too low, by up to about half where that atom is much the lighter. Reactants and products are each at their lowest found, and apart, from runs that aren't among those timed here. Atoms count as bonded within 1.22 times the sum of their covalent radii plus 0.1 Å, and hollows of different stacking aren't told apart.", "search": "The learned potential PET-MAD began 18 scans and 40 guesses with the bonds half made, and refined the lowest, which it also tried at 24 other places. Another learned potential climbed from 32 copies of the lowest tops. DFT tried 3 of the lowest paths, and a lower one may exist. Moves between sites and conformers are taken to be faster than the step. One calculator jumped between all these structures, which is the likely cause of any warning on its trajectory's energy.", "known_errors": ["Against 15 barriers of small molecules on Ru, Rh, Ir and NiAl, derived from measurements (three are those of functionals that match molecular beams, one of them RPBE), the mean absolute error was 0.41 eV (46% of the mean size) in rev-vdW-DF2, 0.50 (55%) in r²SCAN+rVV10, 0.35 (39%) in optB88-vdW and 0.16 (18%) in RPBE. On average rev-vdW-DF2 put the 7 from the gas 0.56 eV (77%) too low, the 5 splittings on the surface 0.29 eV (31%) too low and the 3 recombinations 0.28 eV (22%) too high. In rev-vdW-DF2, 29 differences between them of over 0.2 eV (0.87 on average) were 58% off, and 86% had the right sign. So rev-vdW-DF2 missed our pass mark (0.2 eV and 25%, with differences under 50% off and 85% right in sign). RPBE met it. Trends between faces are barely tested. No measured case had a halogen, a precursor or a large ligand, or was on Mo or a silicide.", "In all 26 whole reactions that were checked against tabulated enthalpies (of metal halides, carbonyls and RuO₄), all four methods put the way from the gaseous precursor to the film too far uphill, by a mean 1.6 to 1.9 eV a molecule (47% to 57% of the mean size). Their spread doesn't show this error, and how it's shared among the steps is unknown.", "A random 162 steps were searched again on PET-MAD alone, about three times as hard and from another seed. In rev-vdW-DF2 its top was over 0.1 eV lower (about 14% of a typical barrier) in 24, and that much higher in 11. Only 10 of the lower ones were converged saddles that lead to the products, and those were at most 0.5 eV lower.", "As a test of the program alone, VASP made r²SCAN+rVV10 single points on the same structures for 1099 steps of smaller fragments without spin. Its barriers differed from our DFT code's by a mean 0.004 eV (0.6% of their mean size), and by at most 0.03."], "outcome": "The top is a saddle that was converged on DFT's forces, with a negative curvature along its mode. DFT relaxations from its two sides gave the structures before and after it. Those could stop at 0.05 eV/Å, so either may be a shelf and no true minimum.", "top_above_the_reactants_eV": {"rev-vdW-DF2": 0.56, "r²SCAN+rVV10": 0.45, "optB88-vdW": 0.54, "RPBE": 0.6, "range": "0.15 eV, 28% of their mean size (0.11 eV without RPBE)"}, "reaction_energy_eV": {"rev-vdW-DF2": 0.37, "r²SCAN+rVV10": 0.31, "optB88-vdW": 0.35, "RPBE": 0.42, "range": "0.11 eV, 30% of their mean size (0.06 eV without RPBE)", "signs": "agree"}, "rates": {"about": "By transition-state theory, at kT/h over the highest in free energy of the top and the two sides, with no tunnelling, diffusion or count of equivalent paths. Where two fragments meet, a constant is per site, and is to be multiplied by both coverages. The adsorbate's atoms vibrate harmonically on a rigid slab, with imaginary modes and those under 50 cm⁻¹ raised to that, which understates the entropy of what is loosely bound.", "°C": [200, 300, 400], "forward": {"rev-vdW-DF2_zero_point_change_to_the_top_eV": -0.02, "rev-vdW-DF2_prefactor_over_the_top_at_300_°C_per_s": "2.8e+12", "log10_rate_constant_per_s": {"rev-vdW-DF2": [6.7, 7.7, 8.4], "r²SCAN+rVV10": [7.8, 8.7, 9.2], "optB88-vdW": [6.9, 7.9, 8.6], "RPBE": [6.3, 7.4, 8.1], "range": [1.5, 1.3, 1.1], "range_without_RPBE": [1.1, 1.0, 0.8]}}, "backward": {"rev-vdW-DF2_zero_point_change_to_the_top_eV": -0.02, "rev-vdW-DF2_prefactor_over_the_top_at_300_°C_per_s": "1.7e+12", "log10_rate_constant_per_s": {"rev-vdW-DF2": [10.5, 10.8, 11.0], "r²SCAN+rVV10": [11.0, 11.2, 11.4], "optB88-vdW": [10.4, 10.7, 11.0], "RPBE": [10.6, 10.9, 11.1], "range": [0.6, 0.5, 0.4], "range_without_RPBE": [0.6, 0.5, 0.4]}}}, "in_rev-vdW-DF2": {"apart": {"Ti(NH3)Br*": "Ti to 1 N and 4 Ti; Br to 1 Ti", "TiBr*": "Ti to 1 N and 4 Ti; Br to 1 Ti", "NH3*": "N to 1 Ti"}, "along_the_path": {"before": {"eV_against_the_top_on_the_structures_mesh": -0.56, "parting_Ti1–N3_Å": 2.22, "bonded": "Ti to 1 N and 4 Ti; Br to 1 Ti"}, "top": {"eV_against_the_top_on_the_structures_mesh": 0.0, "parting_Ti1–N3_Å": 2.7, "bonded": "Ti to 1 N and 4 Ti; Br to 1 Ti; N to 1 Ti"}, "after": {"eV_against_the_top_on_the_structures_mesh": -0.38, "parting_Ti1–N3_Å": 3.56, "bonded": "Ti to 2 N and 2 Ti; N to 1 Ti"}}, "at_the_top": {"bonds_to_the_slab_Å": {"Ti1–N(s)": [1.89], "Ti1–Ti(s)": [2.82, 2.82, 3.04, 3.08], "Br2–Ti(s)": [3.13], "N3–Ti(s)": [2.42]}, "own_bonds_Å": {"Ti1–Br2": 2.49, "N3–H4": 1.03, "N3–H5": 1.03, "N3–H6": 1.03}, "bader_charge_e": 0.22, "bader_charges_e": {"Ti1": 0.94, "Br2": -0.69, "N3": -1.15, "H4": 0.36, "H5": 0.38, "H6": 0.38}, "work_function_eV": {"clean": 3.17, "with_it": 3.32}, "d_band_centre_of_the_bonded_atoms_when_clean_eV": 0.79, "moment_of_the_cell_μB": 1.77, "largest_move_of_a_slab_atom_Å": 0.12, "wavenumbers_cm-1": "93i 29 41 62 105 140 213 221 226 311 397 530 1123 1577 1589 3226 3343 3402", "structure_Å": "Ti1 0.00 0.00 1.86; Br2 2.11 0.58 3.05; N3 -0.71 2.56 2.34; H4 -1.50 2.22 2.89; H5 -0.92 3.55 2.11; H6 0.13 2.56 2.93; Ti(s) 0.22 -2.02 -0.09; Ti(s) -0.62 2.28 -0.06; Ti(s) 1.97 0.58 -0.08; Ti(s) -2.36 -0.29 -0.10; N(s) -0.20 0.14 -0.01"}}, "notes_on_the_results": {"doubts": ["The minimum just after the top lies 0.20 eV below the products apart, so the way back from there is that much higher."]}, "run_times": ["a search for a fragment's poses with the learned potential PET-MAD (102 atoms): 408 s on 16 vCPUs (AMD EPYC).", "a search for a step's saddles with the learned potential PET-MAD (102 atoms): 1,346 s on 16 vCPUs (Intel Xeon).", "rev-vdW-DF2 search for a saddle and its ends in our DFT code, with the learned potential PET-MAD choosing the steps, 2 runs (102 atoms): 1,168 to 2,285 s each on 16 vCPUs (AMD EPYC, Intel Xeon).", "rev-vdW-DF2 relaxation of a slab in our DFT code (96 atoms): 72 s on 16 vCPUs (Intel Xeon).", "rev-vdW-DF2 single point on a slab in our DFT code, with a search for lower electronic states, 2 runs (96 atoms): 50 to 317 s each on 16 vCPUs (AMD EPYC, Intel Xeon).", "r²SCAN+rVV10 single point on a slab in our DFT code, with a search for lower electronic states (96 atoms): 131 s on 16 vCPUs (AMD EPYC).", "optB88-vdW single point on a slab in our DFT code, with a search for lower electronic states (96 atoms): 105 s on 16 vCPUs (Intel Xeon).", "RPBE single point on a slab in our DFT code, with a search for lower electronic states (96 atoms): 47 s on 16 vCPUs (Intel Xeon).", "searches for saddles and their ends with a learned potential, and not DFT (102 atoms): 31 s on one shared H100.", "rev-vdW-DF2 single point on a slab in our DFT code, with a search for lower electronic states (102 atoms): 310 s on 32 vCPUs (Intel Xeon).", "r²SCAN+rVV10 single point on a slab in our DFT code, with a search for lower electronic states (102 atoms): 456 s on 32 vCPUs (Intel Xeon).", "optB88-vdW single point on a slab in our DFT code, with a search for lower electronic states (102 atoms): 270 s on 32 vCPUs (AMD EPYC).", "RPBE single point on a slab in our DFT code, with a search for lower electronic states (102 atoms): 266 s on 32 vCPUs (Intel Xeon).", "rev-vdW-DF2 force constants of an adsorbate by finite differences in our DFT code (102 atoms): 2,494 s on 16 vCPUs (Intel Xeon)."]}